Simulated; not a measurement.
{"formula": "BaAgCuS2", "space_group": "Cmme", "property": "electronic permittivity and Born charges", "method": {"name": "HSE06 perturbation theory, with the ions held, on the structure from r²SCAN", "program": "dft", "known_error": "In our tests of HSE06 on 19 crystals without moments, the electronic permittivity was typically 2% from the measured one, and at worst 35% too low."}, "notes": ["The indices and the reflectance, at normal incidence, hold well below the gap and above the vibrations, and the polarisability is by Clausius and Mossotti's relation. A single permittivity is a mean over directions, and the single index and the reflectance follow from the mean electronic permittivity. The principal indices are listed lowest first, and the birefringence is their spread.", "Tensors have x along a and y in the plane of a and b, and a Born tensor is that of the atom at its site's listed position, with a row for each direction of the field.", "The structure's stability wasn't tested in HSE06.", "The remaining notes are on the crystal's structure and ground state.", "r²SCAN puts Cu's and Ag's filled d levels too high, so such a compound's gap is typically 0.6 to 1.1 eV too narrow, and can close."], "caution": "Some of these results are doubtful; see the notes after them.", "structure": {"cell": {"a": 5.902, "b": 13.689, "c": 5.451}, "sites": [["Ag", "4a", 0.25, 0, 0], ["Ba", "4g", 0, 0.25, 0.2448], ["Cu", "4d", 0, 0, 0.5], ["S", "8m", 0, 0.1258, 0.741]], "relaxed_in": "r²SCAN", "starting_structure": "a calculated one from the Alexandria database"}, "values": {"electronic_permittivity": 6.21, "refractive_index": 2.49, "principal_refractive_indices": [2.453, 2.469, 2.556], "birefringence": 0.103, "reflectance_below_the_gap": 0.183, "electronic_polarisability_Å3_per_formula_unit": 16.7, "electronic_permittivity_tensor": [[6.02, 0, 0], [0, 6.53, 0], [0, 0, 6.1]], "born_charges_e": [{"site": "Ag", "mean": 0.98, "tensor": [[1.09, 0, 0], [0, 0.91, 0], [0, 0, 0.93]]}, {"site": "Ba", "mean": 3.15, "tensor": [[2.76, 0, 0], [0, 3.56, 0], [0, 0, 3.14]]}, {"site": "Cu", "mean": 0.58, "tensor": [[0.76, 0, 0], [0, 0.43, 0.47], [0, 0.42, 0.54]]}, {"site": "S", "mean": -2.35, "tensor": [[-2.3, 0, 0], [0, -2.45, 0.18], [0, 0.16, -2.3]]}]}, "ground_state": {"method": "r²SCAN", "program": "dft", "energy_above_hull_meV_per_atom": 37, "magnetic_order": "none"}, "notes_on_the_results": {"notes": ["Those differ slightly, which adds to the error of any difference between the runs, and can by itself fail a check.", "The field's first k-mesh was too coarse, so HSE06's response is from a finer one.", "Where the gap without exact exchange is narrow or closed, as it is here, HSE06's electronic permittivity can be far off."]}, "run_times": {"this_property": ["HSE06 single point (10 atoms, 24 k-points): 20 s on 16 vCPUs (Intel Xeon).", "HSE06 DFPT permittivity and Born charges with their ground state (10 atoms, 24 k-points): 6.9 min on 16 vCPUs (AMD EPYC).", "r²SCAN DFPT permittivity and Born charges with their ground state (10 atoms, 24 k-points): 2.9 min on 4 vCPUs (Intel Xeon).", "r²SCAN DFPT permittivity and Born charges with their ground state (10 atoms, 80 k-points, further k-points of its own for the field's response): 20 s on 16 vCPUs (AMD EPYC).", "HSE06 DFPT permittivity and Born charges with their ground state (10 atoms, 90 k-points, further k-points of its own for the field's response): 2.5 min on 32 vCPUs (Intel Xeon).", "Together these used 3.6 vCPU-hours."]}}